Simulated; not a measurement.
{"formula": "ZnCrO4", "space_group": "Cmcm", "property": "relaxed structure and formation energy", "method": {"name": "r²SCAN", "program": "dft", "known_error": "On oxides and halides in our tests, it missed measured formation enthalpies by 0.07 eV per atom and volumes by 1% on average. Its competing phases and elements may have used any of our builds. Put on one zero, their energies agreed within 0.13 meV per atom in nine of ten, but about one magnetic run in fifty ended in another state."}, "notes": ["A learned potential took the relaxation's first steps, and DFT finished it. No distortion of lower symmetry was looked for, except any that an order of spins or orbitals brings, so the crystal may be unstable against one.", "The hull is built from a list of measured and predicted phases of these elements, in the same method. Most of those were relaxed by a learned potential and then loosely by DFT, which in a few left the potential's cell as it was.", "In our tests the cohesive energies of 22 transition metals missed by 0.4 eV per atom on average, and a compound carries its elements' errors in proportion.", "A label such as O1 counts that element's sites, in the structure's order.", "The formation energy is relative to hcp Zn, antiferromagnetic bcc Cr and O₂ molecules.", "The relaxed crystal is itself among the listed phases, one from the Materials Project.", "The gap in r²SCAN is typically 20 to 30% too narrow, by our tests."], "caution": "Some of these results are doubtful; see the notes after them.", "values": {"formation_energy_eV_per_atom": -1.774, "energy_above_hull_meV_per_atom": 0, "cohesive_energy_eV_per_atom": 4.49, "band_gap_eV": 2.24, "gap_is_direct": true, "least_direct_gap_eV": 2.24, "density_g_per_cm3": 4.21, "volume_Å3_per_atom": 11.92, "magnetic_order": "none", "dimensions_of_bonding": 3, "is_polar": false, "nearest_neighbours_Å": {"Cr–O": 1.61, "Zn–O": 2.05}, "neighbours": {"Zn": "6 O (2 at 2.05 and 4 at 2.09 Å) [ZnO₆ octahedron, angles 81 to 99°]", "Cr": "4 O (2 at 1.61 and 2 at 1.68 Å) [CrO₄ tetrahedron]", "O1": "1 Cr at 1.61 Å and 1 Zn at 2.05 Å (Cr–O–Zn 133°)", "O2": "1 Cr at 1.68 Å and 2 Zn at 2.09 Å"}, "shortest_distances_of_other_pairs_Å": {"Zn–Zn": 3.14, "Zn–Cr": 3.36, "Cr–Cr": 3.92}, "lowest_mixture_of_other_formulas": [{"formula": "Zn3Cr2O9", "space_group": "P2_1/m", "share_of_atoms": 0.778, "formation_energy_eV_per_atom": -1.745, "structure_is_by_analogy": true}, {"formula": "Cr5O12", "space_group": "Pbcn", "share_of_atoms": 0.189, "formation_energy_eV_per_atom": -1.969, "structure_is_from": "the Materials Project"}, {"formula": "O2", "space_group": "C2/m", "share_of_atoms": 0.033, "formation_energy_eV_per_atom": -0.028, "structure_is_from": "the Materials Project"}], "energy_above_that_mixture_meV_per_atom": -44}, "structure": {"cell": {"a": 5.503, "b": 8.281, "c": 6.279}, "sites": [["Zn", "4a", 0, 0, 0], ["Cr", "4c", 0, 0.3587, 0.25], ["O", "8f", 0, 0.2461, 0.0412], ["O", "8g", 0.2481, 0.974, 0.25]], "relaxed_in": "r²SCAN", "before_relaxation": {"source": "a calculated one from the Materials Project", "space_group": "Cmcm", "cell": {"a": 5.509, "b": 8.291, "c": 6.289}, "sites": [["Zn", "4a", 0, 0, 0], ["Cr", "4c", 0, 0.3586, 0.25], ["O", "8f", 0, 0.2456, 0.0402], ["O", "8g", 0.2477, 0.974, 0.25]]}}, "notes_on_the_results": {"notes": ["Through its 6 O, Zn shares edges with 2 Zn, and corners with 6 Cr. Through its 4 O, Cr shares corners with 6 Zn.", "Another structure of this formula, one from the Materials Project in space group P2_1/c, lies 29 meV per atom above the crystal.", "Not all of this formula's structures in our list were calculated, and another may lie nearer to the crystal in energy than the one that is 29 meV per atom higher.", "No moments survive from a start with parallel spins.", "The band gap is direct, at the zone-boundary point k = (0, 1, 0). Here k is in the reciprocal axes of the conventional cell."]}, "run_times": {"relaxation_and_ground_state": ["r²SCAN single point, 2 runs (12 atoms): 10 s (60 k-points, spin-polarised) and 10 s (288 k-points) on 4 vCPUs (AMD EPYC).", "r²SCAN relaxation (12 atoms, 60 k-points, 7 steps): 12 s on 4 vCPUs (AMD EPYC).", "r²SCAN single point with band energies, 2 runs (12 atoms, 60 k-points): 7 s (bands at 4 k-points) and 12 s (bands at 91 k-points) on 4 vCPUs.", "Together these used 3.4 vCPU-minutes."]}}